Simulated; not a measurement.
{"formula": "UO2", "space_group": "Fm-3m", "property": "the elastic constants, and the bulk, shear and Young's moduli", "method": {"name": "small strains, starting from the crystal as relaxed in revPBE+D3", "program": "our DFT code", "run_in": "revPBE+D3", "as_run": ["Our DFT code strained the relaxed crystal, in revPBE+D3."], "in_general": "The cell is strained slightly along each independent direction, its atoms are relaxed, and the elastic constants are read from the stresses, in the ground state's own method and magnetic order. The moduli are Hill's means for a dense polycrystal at 0 K. They say how a perfect crystal gives at first, and nothing of when it yields or breaks. Our DFT code, VASP or ABINIT gives the forces and stresses, and our own scripts fit the constants to them. Outside our DFT code they also relax the atoms, and they correct VASP's stress for its cutoff.", "caveats": ["The ground state's runs didn't search the filling of the open d or f shell, so a state of lower energy, perhaps with a gap, may have been missed."]}, "notes": ["Our DFT code strained the relaxed crystal, in revPBE+D3."], "structure": {"cell": {"a": 5.39}, "sites": [["U", "4a", 0, 0, 0], ["O", "8c", 0.25, 0.25, 0.25]], "relaxed_in": "revPBE+D3", "starting_structure": "a measured one from the Crystallography Open Database"}, "values": {"bulk_modulus_in_GPa": 204, "shear_modulus_in_GPa": 90, "Young's_modulus_in_GPa": 236}, "notes_on_the_results": {"notes": ["Elastic constants in GPa (atoms relaxed under strains of about 2%): C₁₁ = 377, C₁₂ = 118, C₄₄ = 70.6.", "A polycrystal, by Hill's mean: bulk modulus 204 GPa, shear modulus 90.3 GPa, Young's modulus 236 GPa, Poisson's ratio 0.31."]}, "run_times": {"this_calculation": ["Our DFT code, revPBE+D3 relaxation in a fixed cell for the elastic constants, 2 runs (3 atoms, 19×19×19 k-mesh, spin-polarised, 3 steps): 46 to 53 s each on 16 vCPUs (AMD EPYC).", "Our DFT code, revPBE+D3 relaxation in a fixed cell for the elastic constants (3 atoms, 19×19×19 k-mesh, spin-polarised, 1 step): 5 s on 4 vCPUs (AMD EPYC).", "Together these used 27 vCPU-minutes."]}}